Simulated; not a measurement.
{"formula": "EuAgAs", "space_group": "P6_3/mmc", "property": "magnetic ground state among collinear orders", "method": {"name": "r²SCAN", "program": "dft", "known_error": "On compounds whose moments are Eu's in our tests, it told rightly whether a magnet has a net moment or is an antiferromagnet in 40 of 65, gave a net moment to 25 of the 51 antiferromagnets, and gave moments to all 6 that have no magnetic order. Its competing phases and elements may have used one too. Put on one zero, their energies agreed within 0.13 meV per atom in nine of ten, but about one magnetic run in fifty ended in another state."}, "notes": ["The moments are spins alone, and a site's is that within a sphere whose radius is about 0.4 of its atom's shortest bond.", "The polarisation is averaged over about 0.1 eV.", "r²SCAN can make the volume of a compound of divalent Eu 5% too small.", "r²SCAN can choose the wrong magnetic order in a metal."], "caution": "Some of these results are doubtful; see the notes after them.", "values": {"magnetic_order": "ferromagnetic", "kind_of_order_is_decided_in_this_method": true, "net_moment_μB_per_formula_unit": 7.0, "magnetisation_T": 1.15, "site_moments_μB": {"Eu": 6.89, "As": -0.06}, "spin_polarisation_at_fermi_level_percent": 100, "whole_band_gap_of_the_insulating_spin_eV": 0.45, "list_of_orders": [{"order": "parallel spins", "energy_meV_per_magnetic_atom": 0}, {"order": "spins opposed in half of the Eu–Eu pairs at 4.02 Å and none at 4.52 Å", "energy_meV_per_magnetic_atom": 7.4}, {"order": "spins opposed in none of the Eu–Eu pairs at 4.02 Å and 2/3 at 4.52 Å", "energy_meV_per_magnetic_atom": 13.1}, {"order": "spins opposed in half of the Eu–Eu pairs at 4.02 Å and 1/3 at 4.52 Å", "energy_meV_per_magnetic_atom": 13.1}, {"order": "spins opposed in all of the Eu–Eu pairs at 4.02 Å and none at 4.52 Å", "energy_meV_per_magnetic_atom": 13.3}]}, "measured": ["The measured magnetic order is antiferromagnetic, k = (0, 0, 1/2), at 5 K, by neutron diffraction, on a single crystal (El Gazzah et al., arXiv:2605.16242, 2026).", "A real order can be non-collinear, or repeat over a longer distance than any of the few arrangements that are calculated.", "Measured: saturation moment per atom 2.25 μB (single crystal, in a saturating field, along c, 2 K, dc magnetization at 9 T).", "Measured: saturation moment per atom 2.217 μB (single crystal, in a saturating field, in the basal plane, 2 K, dc magnetization at 9 T)."], "structure": {"cell": {"a": 4.515, "c": 8.039}, "sites": [["Eu", "2a", 0, 0, 0], ["Ag", "2c", "1/3", "2/3", 0.25], ["As", "2d", "1/3", "2/3", 0.75]], "relaxed_in": "r²SCAN", "starting_structure": "a measured one from the Crystallography Open Database"}, "ground_state": {"method": "r²SCAN", "program": "dft", "energy_above_hull_meV_per_atom": 0}, "notes_on_the_results": {"notes": ["By their coarse meshes of k-points, the list's energies can be several meV off.", "This is the lowest state found from seven collinear starts. The list's distances and energies, per Eu, are from rougher runs with fewer k-points, on the structure relaxed from parallel spins. With the full k-points, and relaxed only where that promised a gain, the best other state of short period lies 13.1 meV per Eu higher. An order that turns over less often, as with two layers up and two down, lies closer to parallel spins, at +7.3 meV per Eu with the full k-points, but isn't counted as the best other state. The list leaves out further states, from +16.0 up.", "It is a half-metal, with its gap in the minority spin. r²SCAN puts europium's filled 4f states too high, which often closes a gap, and then makes its magnetic order and spin polarisation unreliable. In that functional the crystal's electrons nearly fill whole bands, so the real one may well be a semiconductor."]}}